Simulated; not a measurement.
{"material": "amorphous Ti₅₅Bi₄₅ oxide", "nominal_atomic_percent": {"Bi": 16.22, "O": 63.96, "Ti": 19.82}, "how_its_cells_were_made": "The learned potential PET-MAD-S 1.6 cooled 6 melts of about 99 atoms (starting temperature 3400 to 3800 K) at 75 to 83 K/ps, with its pressure corrected to DFT's, to 45% of their starting temperature, and then to 300 K in a few ps. VASP, in r²SCAN+rVV10 without spin, then relaxed each glass's atoms and volume at 0 K. Springs kept the hot anions from pairing. So fast a quench leaves more disorder than a real glass has, and the composition may really crystallise or unmix.", "cell": "Number 5 of 6. One cell's values scatter about the glass's.", "atoms_in_the_cell": {"Bi": 16, "O": 62, "Ti": 19}, "structure": {"method": "A learned potential's quench, last relaxed in r²SCAN+rVV10 by our DFT code.", "cubic_cell_side_angstrom": 11.235, "positions_angstrom": {"Bi": [[5.6, 4.13, 1.08], [7.5, 8.45, 7.55], [2.41, 5.73, 8.21], [7.65, 1.29, 1.24], [1.93, 7.26, 4.57], [3.79, 4.51, 5.2], [2.26, 9.86, 2.0], [10.82, 9.09, 8.12], [2.58, 2.49, 2.42], [6.51, 3.62, 8.72], [5.41, 10.41, 3.97], [1.07, 2.12, 7.75], [5.96, 8.0, 0.43], [10.03, 5.56, 7.96], [9.46, 0.72, 6.26], [4.65, 0.57, 7.22]], "O": [[5.63, 6.02, 4.61], [4.89, 4.03, 10.08], [3.46, 10.1, 0.14], [9.71, 8.14, 4.84], [8.12, 5.52, 3.7], [9.98, 10.14, 9.79], [3.73, 8.41, 3.86], [1.87, 3.6, 4.2], [6.11, 8.31, 2.59], [7.77, 5.25, 9.06], [10.77, 6.56, 3.07], [6.49, 10.69, 7.7], [7.33, 3.27, 5.17], [0.62, 6.69, 8.39], [2.35, 1.17, 6.14], [0.7, 3.06, 1.55], [11.16, 5.84, 5.7], [3.0, 1.36, 11.05], [6.87, 0.67, 3.21], [9.87, 1.8, 8.38], [7.06, 8.91, 9.6], [0.85, 5.58, 0.7], [9.5, 4.67, 1.25], [2.97, 6.54, 6.25], [1.9, 7.54, 1.73], [4.54, 6.57, 1.48], [10.13, 4.98, 10.1], [7.99, 0.76, 9.97], [0.64, 0.74, 9.91], [9.82, 0.01, 0.88], [3.77, 10.19, 6.08], [3.32, 2.55, 8.53], [10.22, 4.25, 4.11], [3.23, 4.09, 0.88], [3.25, 5.81, 3.58], [4.79, 3.29, 3.57], [7.23, 3.2, 2.51], [2.39, 10.61, 8.35], [10.13, 7.82, 0.26], [7.25, 6.33, 0.46], [10.21, 2.34, 11.16], [10.94, 2.43, 5.93], [3.06, 6.54, 10.44], [11.05, 9.14, 2.26], [8.43, 6.01, 6.16], [0.1, 11.15, 6.96], [9.54, 2.12, 2.67], [1.43, 3.71, 10.01], [1.05, 9.77, 11.17], [9.05, 9.85, 7.17], [6.36, 10.57, 0.46], [5.94, 4.76, 6.95], [1.1, 0.6, 2.29], [9.3, 7.52, 8.34], [1.48, 4.15, 6.9], [1.14, 9.63, 4.95], [4.19, 11.14, 2.43], [5.39, 1.1, 5.23], [9.87, 10.98, 4.34], [5.07, 0.34, 9.76], [7.42, 3.58, 11.04], [5.41, 1.94, 0.91]], "Ti": [[4.86, 7.1, 3.28], [6.72, 10.77, 9.59], [3.22, 3.04, 10.21], [0.07, 7.1, 1.51], [8.92, 4.02, 2.82], [2.76, 6.05, 0.79], [10.51, 9.61, 0.3], [7.02, 5.1, 5.47], [4.74, 0.26, 0.42], [0.05, 4.02, 11.21], [0.4, 3.96, 5.26], [8.36, 5.13, 10.9], [9.68, 6.28, 4.6], [10.84, 1.49, 1.64], [2.15, 11.02, 10.12], [9.92, 0.95, 9.91], [1.98, 10.69, 6.35], [6.27, 2.3, 4.05], [10.68, 9.48, 4.08]]}}, "density": {"method": "The volume that VASP's r²SCAN+rVV10 gave after the learned potential's quench.", "known_error": "It was 4% from the measured density (root mean square) in 45 oxide glasses and dense films.", "g_per_cm3": 6.14}, "thermal_conductivity": {"method": "Calculated by the harmonic theory of Allen and Feldman, in r²SCAN+rVV10 without spin, by our plane-wave PAW DFT code. That relaxed the cell's atoms again at its volume, to 0.003 eV/Å, and found its force constants by perturbation theory, at 500 eV and Γ. They were interpolated to 4×4×4 wavevectors, with the long-ranged forces of the Born charges. A mode's diffusivity sums its couplings to the others by the heat flux, and we gave that sum's delta function a Gaussian's standard deviation of 1.1 meV, which is four spacings of the lower half of the modes. The modes have Bose–Einstein statistics, and the structure is frozen at every temperature. Anharmonicity, the long free paths of sound waves, any electrons' heat and a film's interfaces are left out.", "known_error": "It usually reads low, and it failed its check on films. For about 55 bulk oxide glasses at room temperature, it gave a median 0.8 of the measured value, and 0.65 to 1.1 for eight in ten. About a quarter of those were measured as diffusivities, which we multiplied by our own heat capacities. For 19 oxide and nitride films the median was 0.8 too, but that range was 0.5 to 1.6, and it predicted the changes between one laboratory's films no better than assuming none. In–Zn and In–Ga–Zn oxides read 0.45 to 0.75, and no oxide of Hf or Zr could be checked. Other temperatures are nearly unchecked, and the cold values can be much lower still, as Si₃N₄'s was at 100 K.", "at_300_k_w_per_m_k": 0.625, "along_x_y_and_z_at_300_k_w_per_m_k": [0.647, 0.645, 0.585], "by_temperature_w_per_m_k": {"100 K": 0.287, "150 K": 0.411, "200 K": 0.506, "250 K": 0.575, "300 K": 0.625, "400 K": 0.689, "500 K": 0.724, "600 K": 0.746}}, "dielectric_response": {"method": "Perturbation theory in r²SCAN+rVV10 by our DFT code, on a shifted 2×2×2 mesh, with the ions' part from the harmonic modes at Γ. One soft mode can dominate that part in a cell.", "known_error": "These weren't themselves checked against measurements. In 356 oxide cells both constants were a median 2% above those of a method in VASP, whose static constant erred by about 25% against measured oxides. That one was 1.6 to 1.8 times too high for five of nine films with much La or Zr, and only 0.4 to 0.6 of the four highest measured constants, those of Nb₂O₅, SrTa₂O₆, LaLuO₃ and a bismuth borate.", "electronic_dielectric_constant": 5.04, "static_dielectric_constant": 25.5, "mean_born_charges_e": {"Bi": 4.34, "O": -2.6, "Ti": 4.83}}, "run_times": ["r²SCAN+rVV10 relaxation, perturbation theory with a field and Allen–Feldman sums in our DFT code (97 atoms): 738 s on 16 vCPUs (AMD EPYC)."]}